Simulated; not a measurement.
{"formula": "BaAlF6", "space_group": "R-3m", "property": "magnetocrystalline anisotropy and orbital moments", "method": {"name": "r²SCAN with spin–orbit coupling, by second variation with a local stand-in for r²SCAN's exchange–correlation kernel in the spins' response", "program": "dft", "known_error": "On 20 ferromagnetic metals in our tests, given their measured structures and orders, it had the measured easy direction for 15 and the anisotropy constant within a factor of two for 10, but another order can reverse its sign."}, "notes": ["These values belong to the calculated collinear order, which may well not be the real one, and another order would have others.", "The finest k-mesh has 2,600 points, with 70 empty bands and a smearing of 0.1 eV.", "The remaining notes are on the crystal's structure and ground state.", "Without a U, r²SCAN can turn an insulating oxide or halide with moments into a metal.", "r²SCAN can give a metal moments that are too large, or that the real one lacks, and can choose the wrong order."], "caution": "The crystal's structure or ground state is in some doubt; see the notes after the results.", "structure": {"cell": {"a": 7.244, "c": 7.151}, "sites": [["Ba", "3a", 0, 0, 0], ["Al", "3b", 0, 0, 0.5], ["F", "18h", 0.1144, 0.8856, 0.6513]], "relaxed_in": "r²SCAN", "starting_structure": "a calculated one from the Alexandria database"}, "values": {"anisotropy_constant_MJ_per_m3": null}, "ground_state": {"method": "r²SCAN", "program": "dft", "energy_above_hull_meV_per_atom": 81, "magnetic_order": "ferromagnetic", "kind_of_order_is_decided_in_this_method": false}, "notes_on_the_results": {"notes": ["None of the figures below is given as a value, since it is an oxide or a halide that comes out as a metal, which is often false and then spoils the anisotropy.", "Spin–orbit coupling is added to the collinear state by second variation. In r²SCAN the spin moments within atomic spheres are F 0.16 μB. The net spin moment gives μ₀M = 0.11 T.", "The easy axis comes out as c. Spins at right angles to it, along a, cost 0.0275 meV per magnetic atom more, so K = 0.244 MJ/m³, to within about 0.094 from the k-points and their smearing.", "Orbital moments within atomic spheres, in second variation, with the spins along c and then along a, and positive where parallel to the atom's spin: F 0.004 and 0.003 μB.", "The remaining notes are on the crystal's structure and ground state.", "The magnetic order is undecided, since the lowest states are too close to rank with confidence."]}, "run_times": {"this_property": ["r²SCAN single point with force-theorem magnetic anisotropy (8 atoms, 325 k-points, spin-polarised): 32 s on 4 vCPUs (AMD EPYC).", "r²SCAN single point with force-theorem magnetic anisotropy (8 atoms, 325 k-points, 2,600-point k-mesh for the non-self-consistent bands, spin-polarised): 59 s on 16 vCPUs (AMD EPYC).", "pymatgen, Ewald sums of magnetic dipoles: 2 s on 4 vCPUs (AMD EPYC).", "Together these used 18 vCPU-minutes."]}}